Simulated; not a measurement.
{"formula": "SrCaTiO4", "space_group": "I4mm", "property": "piezoelectric response", "method": {"name": "r²SCAN, from the Berry phases and stresses of strained cells, the Born charges and the vibrations at Γ, at 0 K", "program": "dft", "known_error": "In our tests of r²SCAN on three crystals like wurtzite, d₃₃ was 2 to 20% from the measured one, and a soft crystal's coefficients, or those whose electrons' and atoms' parts largely cancel, can be much further off."}, "notes": ["The coefficients are the independent ones of one domain, in Voigt's notation, with x along a and y in the plane of a and b. e is for a held strain, and d for a free crystal. Both change sign in the inverted crystal.", "The remaining notes are on the crystal's structure and ground state.", "The gap in r²SCAN is typically 20 to 30% too narrow, by our tests."], "caution": "Some of these results are doubtful; see the notes after them.", "structure": {"cell": {"a": 3.854, "c": 12.252}, "sites": [["Sr", "2a", 0, 0, 0], ["Ca", "2a", 0, 0, 0.2915], ["Ti", "2a", 0, 0, 0.649], ["O", "2a", 0, 0, 0.4819], ["O", "2a", 0, 0, 0.806], ["O", "4b", 0, 0.5, 0.1496]], "relaxed_in": "r²SCAN", "starting_structure": "a calculated one from the Alexandria database"}, "values": {"largest_longitudinal_e_C_per_m2": null, "largest_longitudinal_d_pC_per_N": null, "largest_shear_d_pC_per_N": null, "size_of_hydrostatic_d_pC_per_N": null, "largest_longitudinal_g_mV_m_per_N": null, "largest_thickness_coupling_k2_percent": null, "largest_shear_thickness_coupling_k2_percent": null, "largest_clamped_film_e31f_C_per_m2": null, "largest_harvesting_figure_GPa": null, "e_C_per_m2": null, "d_pC_per_N": null}, "ground_state": {"method": "r²SCAN", "program": "dft", "energy_above_hull_meV_per_atom": 53, "magnetic_order": "none"}, "notes_on_the_results": {"notes": ["The numbers that follow are only as calculated, and are too unsure to count as results. A small error in the forces would change the coefficients e by more than a quarter, mostly through the vibration at 41 cm⁻¹. That vibration's kinetic energy is 50% O and 49% Ca.", "Piezoelectric stress coefficients, with x along a and y in the plane of a and b: e₁₅ = 14.22, e₃₁ = 0.05 and e₃₃ = 0.14 C/m². Strain coefficients, for a free crystal, as calculated but too unsure to count: d₁₅ = 730, d₃₁ = 0.0 and d₃₃ = 0.5 pC/N.", "Elastic constants, with the atoms free and no field: C₁₁ = 278, C₁₂ = 70.5, C₁₃ = 90.3, C₃₃ = 268, C₄₄ = 19.5 and C₆₆ = 83.7 GPa.", "The longitudinal e is largest in size along any direction 55° from c, at +10.99 C/m². Of that, 0.00 comes from the electrons with the atoms held, and +10.99 from the atoms' shifts, which follow the vibration at 41 cm⁻¹ (50% O and 49% Ca, by kinetic energy).", "The coupling k² of a plate's longitudinal thickness vibration is too unsure to count as a result, since a strain or a vibration is so soft that a small error in its stiffness would change it by more than a quarter. A shear thickness vibration's k² is too unsure to count as a result, since a small error in the forces would change it by more than a quarter.", "A clamped film's transverse coefficient e₃₁,f is too unsure to count as a result, since a small error in the forces would change it by more than a quarter.", "The strain coefficients d are too unsure to count one by one, since together they would change by more than a quarter with C₁₁, C₂₂, … C₆₆ each 1 GPa stiffer and the vibrations stiffer by their likely error. Most of that change comes from the vibrations, the lowest of which is at 41 cm⁻¹. So stiffened, the largest longitudinal d would be 64.3 pC/N and the largest shear coefficient would be 167 pC/N. A plate's largest voltage coefficient g is less sensitive, and is 44.9 mV m/N in size, with the field along any direction 22° from c. The hydrostatic coefficient, which is the polarisation that an equal pressure on all sides gives, is less sensitive, and is 0.5 pC/N in size. For a field along the polar axis, in whichever sense gives the larger result, the least of the three principal strain coefficients is 0.0 pC/N. That is no further from zero than its error of 0.8 pC/N, so its sign isn't settled.", "Those oversensitive figures came out as follows: the longitudinal k² 21.7%, the shear k² 74.3%, e₃₁,f 26.58 C/m², e₃₁,f²/ε 137.8 GPa, the largest longitudinal d 280.9 pC/N and the largest shear coefficient 729.5 pC/N."]}, "run_times": {"this_property": ["r²SCAN DFPT Γ-point phonons, permittivity and Born charges with their ground state (7 atoms, 147 k-points, further k-points of its own for the field's response): 69 s on 4 vCPUs (Intel Xeon).", "r²SCAN single point with Berry-phase polarisation, 5 runs (7 atoms, 7×7×7 k-mesh): 20 to 33 s each on 4 vCPUs (Intel Xeon), summing to 2.2 min.", "Together these used 14 vCPU-minutes."]}}